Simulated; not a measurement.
{"formula": "MnSnF4", "space_group": "C2", "property": "effective masses", "method": {"name": "r²SCAN+U+rVV10 without spin–orbit coupling or phonons, as the bare bands' conductivity masses, averaged over each edge's carriers at 300 K", "program": "The DFT code and BoltzTraP2 26.3.1"}, "notes": ["The layers lie in the bc plane.", "A carrier's mass is the harmonic mean over directions.", "The distance to the next band is the least at one k-point, among the states within 0.1 eV of the edge.", "A density-of-states mass is that of one band with both spins which would hold as many carriers.", "The moments are held in their order, which a real crystal may have lost at 300 K. Another order, even of nearly the same energy, can halve or double a heavy mass.", "These masses can depend strongly on the U, and with the same U two codes differed by a quarter in one of our tests. Real carriers in such a crystal may hop as small polarons, which are left out.", "Coordinates of k are in the reciprocal axes of the conventional cell.", "The remaining notes are on the crystal's structure and ground state.", "In our tests on five chlorides and bromides, the gap in r²SCAN with a U was up to 1.5 eV too narrow. We have tested no fluoride, whose gap may be several eV too narrow.", "r²SCAN+U+rVV10 can choose the wrong magnetic order, or give one to a crystal that really has none."], "caution": "Some of these results are doubtful; see the notes after them.", "structure": {"cell": {"a": 13.244, "b": 5.507, "c": 5.222, "beta": 108.71}, "sites": [["Mn", "2a", 0, 0, 0], ["Mn", "2b", 0, 0.4553, 0.5], ["Sn", "4c", 0.2067, 0.5667, 0.2239], ["F", "4c", 0.0597, 0.7198, 0.296], ["F", "4c", 0.0808, 0.2432, 0.2954], ["F", "4c", 0.1328, 0.3985, 0.851], ["F", "4c", 0.1539, 0.8794, 0.9701]], "relaxed_in": "r²SCAN+U+rVV10 (U = 1.7 eV on Mn)", "starting_structure": "a calculated one from the Alexandria database"}, "values": {"electron_mass_mₑ": 1.2, "electron_masses_by_direction_mₑ": {"along b": 0.77, "at 2° from c": 1.1, "at 2° from the normal to the bc plane": 4.8}, "electron_mass_within_layers_mₑ": 0.91, "electron_density_of_states_mass_mₑ": 3.7, "effective_density_of_conduction_states_at_300_K_per_cm3": 1.8e+20, "conduction_bottom_at": "zone-boundary point k = (1, 0, 0)", "distance_to_the_next_conduction_band_of_its_spin_eV": 0.18, "distance_to_the_conduction_bottom_of_the_other_spin_eV": 0.01, "hole_mass_mₑ": 3.9, "hole_masses_by_direction_mₑ": {"at 17° from the normal to the ab plane": 1.8, "along b": 6.1, "at 17° from a": 21}, "hole_mass_within_layers_mₑ": 3.6, "hole_density_of_states_mass_mₑ": 4.9, "effective_density_of_valence_states_at_300_K_per_cm3": 2.7e+20, "valence_top_at": "near k = (0.53, 0, −0.36)", "distance_to_the_next_valence_band_of_its_spin_eV": 0.05, "distance_to_the_valence_top_of_the_other_spin_eV": 0.07}, "ground_state": {"method": "r²SCAN+U+rVV10", "program": "dft", "energy_above_hull_meV_per_atom": 37, "magnetic_order": "ferrimagnetic"}, "notes_on_the_results": {"notes": ["HSE06 puts the conduction bottom near k = (0.05, 0.39, 0.49), so the electrons' masses may differ from these.", "HSE06 puts the valence top at zone-boundary point k = (1, 0, 0), so the holes' masses may differ from these.", "The remaining notes are on the crystal's structure and ground state.", "Another structure of this formula, one from Alexandria in space group P-1, lies 23 meV per atom below the crystal.", "Its opposed Mn moments are equal, as in an antiferromagnet, and it counts as ferrimagnetic only because no symmetry relates their sites."], "on_the_method": {"known_error": "We have no test on magnets or on bands as narrow as its holes', whose masses depend strongly on the functional and the U, and whose real carriers often hop as small polarons."}}, "run_times": {"this_property": ["r²SCAN+U+rVV10 single point with band energies, 6 runs (12 atoms, 240 k-points, spin-polarised): from 18 s (bands at 1 k-point) to 50 s (bands at 320 k-points) on 16 vCPUs (AMD EPYC), summing to 3.8 min.", "BoltzTraP2, band interpolation and Boltzmann transport (12 atoms, 9 bands, 615 irreducible k-points): 12 s on 4 vCPUs (AMD EPYC).", "Together these used 61 vCPU-minutes."]}}